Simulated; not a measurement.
{"formula": "Sr2MgRh4Bi3", "space_group": "P-4m2", "property": "electric field gradients and quadrupole couplings", "method": {"name": "r²SCAN", "program": "dft", "known_error": "In our tests on 74 crystals, 83 quadrupole couplings of various elements lay typically 10% from the measured ones, and within 25% four times in five, though small ones can be far off."}, "notes": ["The gradients are for atoms at rest. Vzz is the tensor's principal value of largest size. A coupling is the size of eQVzz/h, for the isotope's tabulated quadrupole moment Q (Stone, IAEA, INDC(NDS)-0833, 2021, and for Bi arXiv:2503.19488). A site's number counts its element's sites in the structure's order. The gradients are calculated with harder PAW data than usual, which can change the gradients at elements other than Bi by about a tenth.", "Spin–orbit coupling is left out, which can move the gradients at and beside Bi. In our tests it moved some heavy elements' by next to nothing, and Bi's in Bi₂Se₃ by over half."], "caution": "Some of these results are doubtful; see the notes after them.", "values": {"sites": {"Sr": {"Vzz_1e21_V_per_m2": 1.28, "asymmetry": 0.01, "isotope": "87Sr", "quadrupole_coupling_size_MHz": 9.44, "highest_NQR_line_MHz": 1.57}, "Mg": {"Vzz_1e21_V_per_m2": 0.28, "asymmetry": 0.0, "isotope": "25Mg", "quadrupole_coupling_size_MHz": 1.34, "highest_NQR_line_MHz": 0.402}, "Rh1": {"Vzz_1e21_V_per_m2": -1.12, "asymmetry": 0.0}, "Rh2": {"Vzz_1e21_V_per_m2": null}, "Rh3": {"Vzz_1e21_V_per_m2": 8.12, "asymmetry": 0.29}, "Bi1": {"Vzz_1e21_V_per_m2": -12.4, "asymmetry": 0.0, "Vzz_axis": "along c", "isotope": "209Bi", "quadrupole_coupling_size_MHz": 126, "highest_NQR_line_MHz": 21.1}, "Bi2": {"Vzz_1e21_V_per_m2": -14.4, "asymmetry": 0.34, "Vzz_axis": "along c (towards a neighbouring Rh)", "isotope": "209Bi", "quadrupole_coupling_size_MHz": 147, "highest_NQR_line_MHz": 24.2}}}, "structure": {"cell": {"a": 4.49, "c": 11.392}, "sites": [["Sr", "2g", 0, 0.5, 0.2489], ["Mg", "1a", 0, 0, 0], ["Rh", "1c", 0.5, 0.5, 0.5], ["Rh", "1d", 0, 0, 0.5], ["Rh", "2g", 0, 0.5, 0.868], ["Bi", "1b", 0.5, 0.5, 0], ["Bi", "2g", 0, 0.5, 0.6328]], "relaxed_in": "r²SCAN", "starting_structure": "a calculated one from the Alexandria database"}, "ground_state": {"method": "r²SCAN", "program": "dft", "energy_above_hull_meV_per_atom": 62, "magnetic_order": "none"}, "notes_on_the_results": {"notes": ["In 10²¹ V/m², Vzz comes out as under 0.005 in size at Rh2. That isn't given as a value, since it changes much with the k-points.", "By Löwdin's projections, Bi1's p orbital along the axis of Vzz holds 1.20 electrons, and the two across it 1.22 each on average; Bi2's p orbital along the axis of Vzz holds 1.12 electrons, and the two across it 1.12 each on average. These counts move charge from anions to cations, so they compare only between sites with like neighbours, and to about 0.03 electron. In our tests an imbalance of under 0.2 electron followed the gradient poorly.", "At Sr, Mg, Rh1 and Rh3, a coarser mesh of k-points may change the gradient by up to a quarter, or by 0.04 × 10²¹ V/m² where it is small."]}, "run_times": {"this_property": ["r²SCAN single point with electric field gradients (10 atoms, 1,620 k-points, 800 eV cutoff): 96 s on 16 vCPUs (Intel Xeon).", "r²SCAN single point with electric field gradients (10 atoms, 784 k-points, 800 eV cutoff): 3.0 min on 4 vCPUs (AMD EPYC).", "r²SCAN single point (10 atoms, 384 k-points): 47 s on 4 vCPUs (AMD EPYC).", "Together these used 41 vCPU-minutes."]}}